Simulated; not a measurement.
{"formula": "Ge2SiSe6", "space_group": "C2/c", "property": "point defect", "of": {"defect": "Ge vacancy"}, "method": {"name": "r²SCAN+rVV10 supercell at one k-point, searched from several starting structures in PBEsol, corrected for its size, and set against HSE06's band edges", "program": "VASP 6.6.1, with our DFT code for the band edges and the permittivity, and pydefect 0.10.1 for the correction"}, "notes": ["Charges from +2 to −4 were calculated, in a supercell of 54 atoms whose images lie 11.8 Å apart. There, at one mean-value k-point, away from Γ, VASP relaxed 54 defect structures with PBEsol, and then, with r²SCAN+rVV10, the best at each charge that the defect held. A relaxation stops, often at its first step in the second functional, once it is predicted to gain under 4 meV more in the first or 8 meV in the second, and that gain is counted. One that runs out of steps may have up to 50 meV left. The size correction (after Kumagai and Oba) uses a static permittivity of 8.1 to 11.2 by axis.", "The remaining notes are on the crystal's structure and ground state.", "The gap in r²SCAN+rVV10 is typically 20 to 30% too narrow, by our tests."], "caution": "Some of these results are doubtful; see the notes after them.", "values": {"stable_charges": null, "transition_levels": null, "formation_energy_with_fermi_level_at_valence_band_top_eV": null, "formation_energy_with_fermi_level_in_mid_gap_eV": null}, "structure": {"cell": {"a": 13.059, "b": 13.3, "c": 6.125, "beta": 115.54}, "sites": [["Ge", "8f", 0.2129, 0.0855, 0.3694], ["Si", "4e", 0, 0.301, 0.25], ["Se", "8f", 0.0974, 0.4013, 0.5819], ["Se", "8f", 0.1134, 0.2216, 0.1092], ["Se", "8f", 0.1529, 0.0737, 0.6799]], "relaxed_in": "r²SCAN+rVV10", "starting_structure": "a calculated one from the Alexandria database"}, "ground_state": {"method": "r²SCAN+rVV10", "program": "our DFT code", "energy_above_hull_meV_per_atom": 51, "magnetic_order": "none"}, "notes_on_the_results": {"notes": ["The band edges are HSE06's, by our DFT code, 2.0 eV apart. Aligned by the mean electrostatic potential, HSE06's valence-band top lies 0.32 eV below r²SCAN+rVV10's, and its conduction-band bottom 0.27 eV above r²SCAN+rVV10's, whose gap is 1.39 eV with the supercell's settings. Unless it is said below, a deep level stays put while those edges move, so its depth changes by that edge's shift.", "The defect's levels aren't settled, since at a charge of 0 and −2 the whole cell rearranged. Started from the same rearrangement, the perfect supercell falls by 0.60 eV in PBEsol, so at the search's rough settings the crystal itself isn't stable.", "The study goes on without counting those runs of the defect, so none of the numbers below is settled. As the Fermi level rises through the gap, the defect's charge goes from +2 to +1, then 0, then −2. (+2/+1) lies 0.83 eV above the valence-band top and 1.16 eV below the conduction-band bottom. (+1/0) lies 1.09 eV above the valence-band top and 0.90 eV below the conduction-band bottom. (0/−2) lies 1.17 eV above the valence-band top and 0.82 eV below the conduction-band bottom. It takes more than one electron at once, but there the charge −1 lies 0.07 eV higher, so near that a negative U isn't shown.", "At a charge of −2, one Se atom nearby moves 1.9 Å towards the site, and then has 2 Se at 2.37 Å. At a charge of 0, one Se atom nearby moves 2.8 Å, into the empty site, and then has 3 Se at 2.45 to 2.67 Å. At a charge of +1, with one unpaired electron and 68% of the atoms' spin on three Se, one Se atom nearby moves 2.6 Å, into the empty site, and then has 3 Se at 2.38 to 2.55 Å. At a charge of +2, one Se atom nearby moves 2.3 Å, into the empty site, and then has 3 Se at 2.41 to 2.48 Å.", "Formation energy, not settled: 1.50 eV with the Fermi level in mid-gap (−0.33 eV at the valence-band top and −0.04 eV at the conduction-band bottom), under the conditions of growth that favour the defect most, with a chemical potential, counted from the element at 0 K, of −0.90 eV for Ge, in equilibrium with elemental Se and solid GeSe₂ from the Materials Project. Under the conditions that favour it least, it costs 0.84 eV more. Where the energy is below zero, the defect would form until it had moved the Fermi level. These energies put the crystal 51 meV per atom above its competing phases of other formulas, so it is taken as level with them, which narrows the chemical potentials' range or fixes them.", "At a charge of 0 the defect can capture a hole from the valence-band top, which frees 1.09 eV. Its luminescence isn't settled, since its levels aren't, so these numbers are only for information. The atoms then move, by 8.2 amu^½ Å in mass-weighted distance, and give 0.40 eV to phonons, so the emission peaks at 0.69 eV. Of that relaxation, 0.07 eV is the correction for the cell's size, mostly for the ions' polarisation beyond it. The motion and its forces are only those within the cell. By the forces that set off that motion, the phonons' mean energy is 25 meV, and so the Huang–Rhys factor is 16. That makes the band 0.24 eV wide at half its height in the cold, and 0.35 eV at 300 K. The two states' parabolas cross 0.29 eV up, which is the classical barrier to capture without light. Any error in HSE06's gap passes into these energies.", "At a charge of +2, 0 and −2 at least one starting structure didn't settle, or rearranged the whole cell, and is left out. At a charge of −2 or above, the vacancy's holes can bond the anions around it in many ways. So further starting structures brought those anions together, or moved one towards the empty site. The most promising new structures, if any, were also relaxed in r²SCAN+rVV10, and count where it finds them clearly lower. A still lower one isn't ruled out.", "These further numbers aren't settled. States at a charge of 0 and −2 aren't counted, since the whole cell rearranged. If they are counted, then by r²SCAN+rVV10's own states, at +2, +1, 0, −1, −2, −3 and −4, (+1/0) lies 0.94 eV above the valence-band top, (0/−2) lies 0.74 eV below the conduction-band bottom and the uncounted state at a charge of −2 misses being stable by 0.17 eV. A rearranged cell's energy may include the 0.60 eV that the perfect supercell gains too. The formation energy in mid-gap is then 1.44 eV, under the conditions of growth that favour the defect most.", "At a charge of 0, +1 and +2 it has in effect become Se on Ge's site beside a vacancy of Se. No barrier to that change was calculated, so a plain vacancy may persist, with other levels. Only the nearest neighbours are listed, so longer bonds may be left out."], "on_the_method": {"known_error": "This sort of defect wasn't checked systematically, but donors' levels deeper than 0.1 eV were 0.4 eV from measured ones on average, and anion vacancies' 0.6 eV; formation energies were 0.5 eV off for Schottky and Frenkel pairs, nearly all in halides, and a like calculation of neutral oxygen vacancies was 0.8 eV off."}}, "run_times": {"this_property": ["Our DFT code, r²SCAN single point (18 atoms, 24 k-points): 14 s on 4 vCPUs (AMD EPYC).", "Our DFT code, r²SCAN single point (18 atoms, 90 k-points): 16 s on 16 vCPUs (AMD EPYC).", "Our DFT code, r²SCAN single point with band energies, 2 runs (18 atoms, 24 k-points): 13 s (bands at 32 k-points) and 14 s (bands at 69 k-points) on 16 vCPUs (AMD EPYC).", "Our DFT code, r²SCAN single point with band energies (18 atoms, 24 k-points, bands at 10 k-points): 27 s on 4 vCPUs (AMD EPYC).", "Our DFT code, HSE06 single point with band energies (18 atoms, 36 k-points, bands at 3 k-points): 3.3 min on 32 vCPUs (AMD EPYC).", "Our DFT code, r²SCAN single point with band energies (18 atoms, 45 k-points, bands at 4 k-points): 27 s on 4 vCPUs (AMD EPYC).", "Our DFT code, r²SCAN DFPT Γ-point phonons, permittivity and Born charges with their ground state (18 atoms, 45 k-points, further k-points of its own for the field's response): 2.1 min on 16 vCPUs (AMD EPYC).", "pydefect, finite-size charge corrections, 53 runs: 2 to 4 s each on 4 vCPUs, summing to 1.9 min.", "Its runs, timed or not, include those on the perfect crystal, and any on an element, but not those behind its hull of competing phases."]}}